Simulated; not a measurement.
{"formula": "GaAs", "space_group": "F-43m", "property": "Raman spectrum", "method": {"name": "harmonic modes at Γ, from force constants, Born charges and Raman tensors by perturbation theory in r²SCAN, with Placzek's formula for a powder's areas at 532 nm and 300 K, off resonance", "program": "The DFT code, with our own scripts for the modes, their symmetries and their areas", "known_error": "In our tests on 40 insulators, half of 110 measured Raman lines were met within 1.4%, and nine in ten within 7%; the line of largest area was the one that is measured strongest in 8 of 10 crystals (whose spectra we took from memory), and no efficiency was set against a measured one."}, "notes": ["Stability away from Γ wasn't calculated."], "caution": "Some of these results are doubtful; see the notes after them.", "values": {"lines_allowed_by_symmetry": 1, "strongest_line_cm-1": 265, "strongest_line_percent_of_area": 100, "strongest_line_efficiency_1e-9_per_cm_per_sr": 5000, "total_efficiency_1e-9_per_cm_per_sr": 5000, "lines": [{"frequency_cm-1": 265, "symmetry": "T2", "area_percent_of_strongest": 100, "kinetic_energy_and_motion": "Ga 52%, As 48%"}], "optical_modes_by_where_symmetry_allows_them": {"Raman and infrared": "T2"}, "mean_electronic_permittivity": 11.63}, "measured": ["The measured highest infrared-active phonon that isn't an LO mode is 268 cm⁻¹, at 300 K, by infrared reflectivity, on a single crystal (Chen, Stanford Electronics Laboratories Technical Report No. 5108-1, 1965).", "A measured frequency includes anharmonicity, which a harmonic one leaves out, and a mode that the measurement doesn't see can lie higher.", "Measured: electronic permittivity 10.92.", "Measured: electronic permittivity 10.89 (listed as refractive index squared).", "Measured: electronic permittivity 10.88."], "structure": {"cell": {"a": 5.666}, "sites": [["Ga", "4a", 0, 0, 0], ["As", "4c", 0.25, 0.25, 0.25]], "relaxed_in": "r²SCAN", "starting_structure": "a measured one from the Crystallography Open Database"}, "ground_state": {"method": "r²SCAN", "program": "dft", "energy_above_hull_meV_per_atom": 0, "magnetic_order": "none"}, "notes_on_the_results": {"notes": ["This crystal's measured lines, matched by symmetry and order, are from Zardo et al. (arXiv:0910.5266).", "With a least direct gap of only 0.96 eV in r²SCAN, the Raman strengths are rough, and in our test a gap of 1.2 eV gave ZnO the wrong strongest line. They grow fast as a gap narrows, so any error in the gap shows in them, and a laser of 2.33 eV that is near the real gap, or above it, gives other strengths, by resonance.", "Polar modes are given at their transverse frequencies, with only the Raman area that is scattered near those. Their longitudinal and oblique waves scatter at other frequencies, up to 287 cm⁻¹, and are left out of the lines, the total and the shares.", "The remaining notes are on the crystal's structure and ground state.", "At its size, the gap in r²SCAN is typically 20 to 40% too narrow, by our tests, and can be under half the real one."]}, "run_times": {"this_property": ["r²SCAN DFPT Γ-point phonons, permittivity and Born charges with their ground state (2 atoms, 8×8×8 k-mesh, 10×10×10 k-mesh for the field's response in a reduced basis): 42 s on 4 vCPUs (Intel Xeon).", "r²SCAN DFPT Raman tensors and χ⁽²⁾ with their ground state (2 atoms, 6×6×6 k-mesh, 8×8×8 k-mesh for the field's response in a reduced basis): 36 s on 16 vCPUs (AMD EPYC).", "Together these used 12 vCPU-minutes."]}}